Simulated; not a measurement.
{"formula": "Hf2Pd3Cu2", "space_group": "C2/m", "property": "plasma frequency and Fermi velocity", "method": {"name": "r²SCAN", "program": "The DFT code and BoltzTraP2 26.3.1", "known_error": "In our tests on 28 metals, its plasma frequencies missed the measured ones by 13% in the median and were mostly too high, most of all in the magnets Fe and FeSn, at 1.7 and 2.6 times the measured."}, "notes": ["BoltzTraP2 interpolated the bands from 518 irreducible k-points. The sums over the Fermi surface are at 300 K, without spin–orbit coupling. The plasma frequency is Drude's, unscreened. All electrons are taken to have one mean free path λ, which isn't calculated. Correlations that make electrons heavier are left out."], "values": {"plasma_frequency_eV": 3.74, "rms_fermi_velocity_1e5_m_per_s": 4.87, "resistivity_times_mean_free_path_1e-16_ohm_m2": 18.3, "lowest_plasma_frequency_eV": 3.0, "highest_plasma_frequency_eV": 4.29, "resistivity_times_mean_free_path_along_best_axis_1e-16_ohm_m2": 13.8, "resistivity_times_mean_free_path_along_worst_axis_1e-16_ohm_m2": 26.6}, "structure": {"cell": {"a": 9.009, "b": 3.858, "c": 6.257, "beta": 94.64}, "sites": [["Hf", "4i", 0.416, 0, 0.2708], ["Pd", "2a", 0, 0, 0], ["Pd", "4i", 0.2915, 0, 0.839], ["Cu", "4i", 0.134, 0, 0.4289]], "relaxed_in": "r²SCAN", "starting_structure": "a calculated one from the Alexandria database"}, "ground_state": {"method": "r²SCAN", "program": "dft", "energy_above_hull_meV_per_atom": 54, "magnetic_order": "none"}, "notes_on_the_results": {"notes": ["The plasma frequency is 4.29 eV along b, 3.81 at 16° from the normal to the ab plane and 3.00 at 16° from a, with a root mean square of 3.74. On their own k-mesh, these sums have 0.35 states per eV and atom at the Fermi level.", "The resistivity times λ is 13.8 × 10⁻¹⁶ Ω m² along b, 18.7 at 15° from the normal to the ab plane and 26.6 at 15° from a, with a harmonic mean of 18.3."]}, "run_times": {"this_property": ["r²SCAN single point with band energies, 3 runs (7 atoms, 400 k-points): from 9 s (bands at 208 k-points) to 19 s (bands at 518 k-points) on 16 vCPUs (AMD EPYC), summing to 42 s.", "BoltzTraP2, band interpolation and Boltzmann transport, 2 runs (7 atoms, 3 bands): 4 s (208 irreducible k-points) and 4 s (518 irreducible k-points) on 4 vCPUs (AMD EPYC).", "Together these used 12 vCPU-minutes."]}}